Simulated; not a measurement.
{"formula": "CdZnSi2As4", "space_group": "I-4", "property": "pair of antisites", "of": {"defect": "Cd and Zn on each other's sites", "charge": 0}, "method": {"name": "r²SCAN supercell, relaxed in a fixed cell", "program": "dft", "known_error": "It wasn't checked against measurement; in our tests larger cells changed it by up to 0.52 eV, and may change it by more where the two atoms aren't neighbours or leave their sites."}, "notes": ["Two nearby atoms of unlike elements, from among As, Cd, Si and Zn, were exchanged in a supercell of 64 atoms that repeats every 11.5 Å, and all atoms were relaxed in the fixed cell.", "Only the neutral defect was calculated, though in a crystal with a gap a charged one may cost less.", "An element's sites are numbered in the order in which the structure lists them.", "The remaining notes are on the crystal's structure and ground state.", "The gap in r²SCAN is typically 20 to 30% too narrow, by our tests."], "caution": "Some of these results are doubtful; see the notes after them.", "values": {"energy_to_exchange_two_nearby_atoms_eV": -0.05}, "structure": {"cell": {"a": 5.754, "c": 10.965}, "sites": [["Cd", "2a", 0, 0, 0], ["Zn", "2c", 0, 0.5, 0.25], ["Si", "2b", 0, 0, 0.5], ["Si", "2d", 0, 0.5, 0.75], ["As", "8g", 0.2232, 0.2391, 0.63]], "relaxed_in": "r²SCAN", "starting_structure": "a calculated one from the Open Quantum Materials Database"}, "ground_state": {"method": "r²SCAN", "program": "dft", "energy_above_hull_meV_per_atom": 12, "magnetic_order": "none"}, "notes_on_the_results": {"notes": ["The cheapest pair is Cd–Zn (3.97 Å), whose exchange takes −0.05 eV. Since that is below zero, the crystal is lower with some atoms exchanged than in this order.", "The mean distance to the atoms that were nearest to each site goes from 2.61 to 2.47 Å with Zn on Cd's site (4 As) and from 2.48 to 2.62 Å with Cd on Zn's site (4 As).", "The crystal's gap in r²SCAN is 1.30 eV, and the swap leaves no level deep in it, and no free electrons or holes.", "A learned potential (PET-OMat) gave DFT its first guess, and found no other low minimum by pushing the atoms around this pair, leaving aside any in which it goes back. Further pairs were relaxed only with that potential, which puts Si2–Zn (4.07 Å), Cd–Si2 (3.97 Å), Si1–Zn (3.97 Å) and 5 more higher, though it can misrank them."]}, "run_times": {"this_property": ["The learned potential PET-OMat, relaxations of a supercell with an antisite pair (64 atoms, 9 defect positions): 21 s on 16 vCPUs (Intel Xeon).", "r²SCAN relaxation in a fixed cell, 2 runs (64 atoms, 9 k-points): 46 s (5 steps) and 56 s (4 steps) on 16 vCPUs (AMD EPYC).", "r²SCAN single point, 3 runs (64 atoms): from 56 s to 64 s (both of those: 9 k-points, spin-polarised) on 16 vCPUs (AMD EPYC), summing to 3.0 min.", "r²SCAN single point, 2 runs (8 atoms): 13 s (72 k-points) and 18 s (128 k-points) on 4 vCPUs (Intel Xeon).", "Together these used 82 vCPU-minutes.", "Its runs, timed or not, include those on the perfect crystal."]}}